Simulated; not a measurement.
{"material": "amorphous Co₆₃Fe₁₉B₁₈", "nominal_atomic_percent": {"B": 18.0, "Co": 63.0, "Fe": 19.0}, "how_its_cells_were_made": "The learned potential PET-OMat-S 1.0 cooled 4 melts of about 100 atoms (starting temperature 2500 to 2800 K) at 68 to 77 K/ps, with its pressure corrected to DFT's, to 45% of their starting temperature, and then to 300 K in a few ps. VASP, in r²SCAN at one k-point, with collinear spin from a ferromagnetic start, then relaxed each glass's atoms and volume at 0 K. So fast a quench leaves more disorder than a real glass has, and the composition may really crystallise or unmix.", "cell": "Number 2 of 4. One cell's values scatter about the glass's.", "atoms_in_the_cell": {"B": 18, "Co": 64, "Fe": 19}, "structure": {"method": "A learned potential's quench, relaxed in r²SCAN by VASP.", "cubic_cell_side_angstrom": 10.06, "positions_angstrom": {"B": [[5.37, 6.98, 0.42], [9.75, 3.79, 7.73], [5.52, 3.27, 5.06], [7.26, 9.4, 5.25], [8.1, 3.3, 7.46], [8.24, 6.0, 4.87], [2.14, 7.84, 0.95], [8.78, 0.39, 4.88], [6.52, 2.97, 1.04], [6.61, 7.21, 7.71], [2.27, 5.7, 3.77], [1.59, 4.82, 9.93], [4.18, 8.07, 4.37], [1.53, 0.82, 9.36], [0.95, 8.42, 3.88], [9.43, 5.88, 1.68], [3.84, 5.82, 6.51], [0.46, 2.31, 2.73]], "Co": [[5.06, 7.96, 8.79], [9.36, 5.27, 9.51], [6.13, 3.45, 7.09], [9.76, 4.44, 5.61], [5.16, 9.76, 5.2], [6.7, 2.81, 3.17], [5.05, 1.42, 6.95], [4.53, 3.0, 1.96], [8.79, 7.42, 0.48], [9.91, 7.15, 5.93], [1.19, 2.93, 9.19], [3.15, 1.58, 5.66], [8.97, 7.47, 8.19], [2.63, 7.55, 2.98], [4.58, 9.43, 2.92], [2.55, 1.66, 3.01], [5.48, 4.95, 0.79], [6.51, 8.65, 1.21], [8.52, 2.14, 1.81], [9.28, 1.94, 6.57], [4.9, 7.6, 6.34], [5.33, 2.49, 9.48], [6.29, 9.39, 7.19], [1.17, 3.98, 3.59], [0.52, 9.09, 9.96], [2.1, 9.69, 1.79], [8.92, 2.26, 4.1], [0.32, 7.97, 2.04], [5.08, 0.19, 9.15], [1.01, 1.89, 4.89], [3.37, 9.52, 6.86], [1.27, 0.83, 7.37], [9.41, 0.62, 8.9], [3.2, 1.35, 0.51], [7.58, 9.06, 9.15], [8.88, 2.79, 9.44], [7.54, 7.52, 6.04], [3.41, 6.42, 0.07], [3.95, 3.73, 6.53], [2.14, 3.32, 1.46], [2.03, 5.23, 5.69], [1.13, 6.86, 9.55], [3.52, 3.65, 4.2], [5.36, 0.95, 1.52], [0.58, 5.66, 7.57], [0.09, 0.28, 3.2], [2.73, 9.26, 9.17], [7.21, 1.03, 0.28], [0.65, 9.63, 5.5], [0.29, 6.33, 3.82], [6.25, 7.84, 4.1], [4.09, 8.68, 0.85], [10.06, 3.86, 1.23], [0.57, 1.36, 0.95], [5.0, 7.01, 2.34], [7.02, 6.48, 9.52], [4.1, 6.1, 4.5], [5.09, 5.55, 8.21], [1.47, 3.2, 6.77], [4.86, 1.6, 3.94], [2.66, 4.86, 8.1], [7.78, 4.56, 1.26], [2.98, 7.16, 7.8], [8.78, 9.67, 1.36]], "Fe": [[3.61, 3.92, 9.9], [5.99, 5.58, 5.87], [1.4, 5.77, 1.71], [2.69, 9.73, 4.28], [6.09, 5.06, 3.38], [8.74, 9.55, 6.85], [8.8, 8.42, 4.09], [3.18, 1.92, 8.24], [8.09, 5.46, 7.23], [3.59, 5.14, 2.25], [6.96, 1.46, 5.47], [2.3, 7.57, 5.48], [7.23, 1.41, 8.06], [7.79, 6.84, 2.54], [7.18, 0.2, 3.18], [1.0, 8.45, 7.59], [7.56, 3.86, 5.26], [8.8, 4.56, 3.32], [6.99, 4.09, 9.14]]}}, "density": {"method": "The volume that VASP's r²SCAN gave after the learned potential's quench.", "known_error": "Against 31 measured amorphous metals it was 3% high on average, and its root-mean-square error in a change was 9%.", "g_per_cm3": 8.2}}